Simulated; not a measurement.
{"material": "amorphous SiO₂/largely crystalline HfO₂ with an oxide layer of 75% Dy and 25% Ta", "family": "dipole layers between amorphous silica and largely crystalline hafnia", "design": {"dopant": "Dy", "codopant": "Ta", "share": 25}, "added_cations_1e14_per_cm2": {"Dy": 5.44, "Ta": 1.81}, "method": "Learned potentials made this structure. NEP89 quenched the two films, and PET-MAD relaxed them, and then, with every mass set to 25 u, melted the middle of the stack at 5000 K, held it at 3200 K for 4.5 ps, cooled it to 1400 K in 9 ps and then to 100 K, and relaxed it. r²SCAN in our DFT code at 500 eV (PAW, Γ point, dipole correction) then relaxed it for up to 12 steps, towards 0.12 eV/Å. Atoms tagged 0 stayed where the potentials put them, and those tagged 2 moved as one body. The undoped stacks' and crystalline oxides' values were calculated beforehand in our DFT code, with the same PAW files. A threshold shift is the vacuum step of a blank, which is the same stack with a layer of HfO₂, less this stack's. The learned potential is poor for open 4f shells, so it melted Y in place of Dy, and only the DFT relaxation tells the two apart. There Dy is trivalent, with its 4f electrons held in the core, so their levels are left out of the gap.", "check_against_measurements": "This method missed its check: for six elements, differences between mean shifts were 0.32 V off, where 0.25 was allowed and predicting no change gives 0.44. That supports a large change's direction, and not its size. The other quantities are unchecked. Measured with Dy alone, in other stacks: about −0.25 V from a 1 nm cap, of which an unknown share reached the interface (Van Elshocht et al., Journal of Vacuum Science and Technology B 27, 209, 2009).", "limits": "There is no silicon channel, gate metal or fixed charge, and the layer was put at the interface by hand. The potentials have no explicit long-range electrostatics. PET-MAD's energies favour large dipoles more than r²SCAN's do, so it probably exaggerates differences between layers. The slab's free faces can set its gap. The melt's height is fixed by an assumed volume for each oxide, which the added thickness mostly repeats.", "note": "This is one small glass. Its step scatters from glass to glass by 0.6 to 1.2 V, depending on the layer, so only the mean of many is a prediction. A state's shares are as our DFT code divides it among the atoms, and another division would give other shares.", "caution": "Some of these results are doubtful; see the notes after them.", "zero_of_the_shifts": "The blank only adds HfO₂ to HfO₂, which should shift nothing, yet its vacuum step lies 0.26 ± 0.05 V from that of the stack with no layer, for an unknown cause. So the zero of these shifts is unsure by about that much, and those from the blank were mostly more negative than the measured ones.", "threshold_shift_of_all_cells_V": {"mean": -0.302, "standard_error": 0.072, "cells": 127, "mean_from_the_stack_with_no_layer": -0.039}, "r2SCAN": {"vacuum_step_hafnia_less_silica_eV": -0.398, "slab_gap_eV": 3.808, "highest_filled_state_shares": {"O": 0.95, "Si": 0.0, "Hf": 0.05, "Dy": 0.0, "Ta": 0.0}, "lowest_empty_state_shares": {"O": 0.43, "Si": 0.02, "Hf": 0.03, "Dy": 0.05, "Ta": 0.47}, "threshold_shift_V": -0.553, "largest_force_left_eV_per_angstrom": 0.103, "dopants": {"Dy": {"effective_coordination_number": 5.7, "oxygen_bond_angstrom": 2.283, "share_of_its_oxygens_on_Si": 0.36, "share_of_its_oxygens_on_Hf": 0.59}, "Ta": {"effective_coordination_number": 4.58, "oxygen_bond_angstrom": 1.911, "share_of_its_oxygens_on_Si": 0.12, "share_of_its_oxygens_on_Hf": 0.62}}, "Si_O_Si_bridges": 44, "oxygens_on_one_Si": 8, "O_O_bonds": 0}, "structure_from_the_learned_potentials": {"cell_angstrom": [10.5, 10.5, 29.0], "elements": "O O O O Si O O Si O O O Si O O Si O O Si O O O O O O O O O O Si O Si O Si O O Si O Si O O O O Si O Si O O Si O O Si Si Si O O Si O O O O O Si Si O Si Si O Si Si Si O O O O O O O O O O Hf Hf Hf Hf Hf O Hf O O Hf Hf O O O O O O O O Hf O O O Hf Hf O Hf O O Hf Hf O Hf O O Hf O O O O O O Hf O O Hf Hf Hf O O Hf Hf Hf O Hf O O O O O O O O O O O Dy Dy O O Dy O O O Dy Dy O Dy O O O Ta O O O Ta", "tags": "0100001010110000100011001011011001110111011010101010100011111110001101102121212122212111221212222211221212211112222121111221121121112222111112211111111111111111111111", "positions_angstrom": [[1.927, 1.31, 7.594], [6.659, 6.691, 11.375], [3.949, 4.829, 5.823], [0.362, 1.265, 5.473], [1.901, 1.433, 5.961], [4.692, 8.739, 5.339], [5.86, 9.03, 12.016], [2.369, 4.428, 5.953], [3.4, 2.03, 10.327], [0.579, 6.617, 7.396], [1.639, 8.858, 11.622], [5.235, 10.309, 12.752], [9.398, 4.539, 7.174], [5.057, 4.369, 8.023], [8.849, 8.543, 6.018], [2.846, 0.21, 5.446], [8.646, 6.571, 9.795], [0.757, 1.27, 8.71], [10.086, 7.746, 5.297], [2.122, 8.178, 5.818], [9.009, 0.159, 14.413], [9.076, 7.21, 12.429], [7.41, 8.107, 5.386], [7.438, 3.297, 8.399], [5.655, 1.832, 9.052], [5.612, 6.641, 6.632], [5.138, 7.908, 9.531], [5.656, 7.422, 14.496], [5.364, 5.053, 6.592], [2.532, 4.431, 10.513], [4.765, 1.192, 10.224], [6.166, 9.104, 7.457], [8.04, 3.655, 6.922], [0.395, 3.893, 11.9], [0.225, 5.102, 9.514], [8.77, 8.094, 9.224], [9.86, 1.13, 7.906], [0.458, 9.666, 10.86], [8.37, 4.715, 11.743], [0.663, 2.611, 9.606], [2.357, 2.89, 5.399], [10.093, 10.427, 12.026], [8.258, 6.313, 11.386], [6.804, 4.389, 6.111], [3.722, 3.468, 11.046], [1.598, 4.3, 7.408], [5.982, 5.317, 15.903], [5.981, 8.136, 6.149], [8.915, 2.242, 12.621], [1.528, 5.65, 5.198], [9.372, 3.809, 12.614], [9.491, 1.085, 6.318], [5.914, 3.427, 9.024], [8.904, 10.156, 5.867], [3.611, 9.394, 7.645], [0.962, 7.053, 5.879], [5.799, 0.455, 14.125], [10.073, 8.726, 9.92], [7.484, 8.843, 9.922], [1.133, 0.157, 9.796], [5.249, 3.872, 10.507], [9.791, 0.993, 13.241], [6.238, 8.112, 10.721], [8.875, 8.168, 7.592], [4.966, 9.235, 8.536], [0.256, 5.11, 7.912], [5.367, 1.101, 11.739], [0.984, 3.977, 10.368], [3.306, 9.262, 6.045], [2.433, 8.883, 13.039], [4.616, 10.21, 9.741], [8.444, 2.309, 6.098], [2.672, 6.55, 23.74], [8.194, 8.293, 19.078], [2.668, 1.301, 23.743], [2.752, 0.09, 20.168], [6.17, 8.99, 23.799], [8.086, 2.946, 16.457], [4.417, 1.341, 21.789], [1.135, 4.18, 16.174], [9.671, 5.179, 22.268], [4.42, 2.594, 23.373], [0.922, 7.843, 23.37], [1.281, 7.562, 16.69], [7.919, 7.843, 23.37], [9.412, 2.762, 19.64], [0.987, 5.928, 19.493], [4.6, 10.424, 18.204], [7.92, 1.343, 21.788], [0.921, 2.593, 23.371], [0.709, 1.986, 19.59], [2.671, 8.991, 23.802], [4.614, 8.212, 19.466], [0.922, 4.064, 21.982], [0.916, 1.342, 21.787], [2.671, 3.742, 23.8], [9.669, 6.547, 23.741], [7.918, 6.593, 21.786], [3.091, 7.375, 13.224], [2.89, 9.104, 18.812], [6.169, 6.55, 23.74], [9.671, 3.739, 23.794], [2.794, 5.274, 20.235], [2.673, 10.429, 22.274], [9.77, 9.552, 18.472], [6.17, 1.301, 23.743], [6.17, 5.18, 22.27], [4.314, 4.623, 17.927], [9.624, 5.557, 20.183], [7.894, 6.31, 19.505], [4.494, 1.317, 19.607], [7.92, 9.316, 21.983], [6.17, 10.43, 22.273], [9.671, 8.987, 23.794], [6.171, 3.741, 23.797], [7.902, 1.528, 19.686], [4.418, 6.591, 21.784], [0.549, 6.714, 15.084], [1.126, 3.952, 18.784], [0.058, 6.346, 17.751], [6.17, 5.446, 20.131], [4.42, 4.064, 21.983], [4.42, 7.842, 23.37], [7.886, 0.274, 18.046], [0.435, 0.856, 17.964], [7.921, 2.594, 23.371], [6.265, 9.178, 18.519], [6.441, 3.805, 17.287], [4.42, 9.314, 21.984], [2.884, 2.219, 18.81], [2.656, 3.592, 17.354], [4.388, 6.167, 19.388], [9.672, 10.429, 22.271], [0.924, 9.316, 21.984], [2.671, 5.179, 22.27], [7.92, 4.066, 21.982], [2.386, 9.381, 16.927], [5.606, 2.326, 16.191], [6.178, 2.536, 19.052], [10.253, 9.061, 16.506], [3.519, 3.258, 12.625], [9.671, 1.297, 23.743], [0.919, 6.59, 21.786], [0.636, 1.614, 13.932], [6.255, 0.086, 20.167], [1.371, 9.247, 14.204], [9.559, 4.912, 16.282], [9.742, 8.184, 14.227], [6.611, 9.086, 16.49], [6.179, 7.065, 18.018], [7.319, 0.846, 15.859], [3.635, 10.009, 13.044], [7.949, 5.119, 17.915], [8.396, 6.901, 15.576], [1.504, 3.697, 14.112], [4.449, 2.326, 14.438], [3.239, 7.053, 15.999], [1.195, 0.373, 15.861], [2.71, 2.142, 15.739], [0.844, 8.561, 19.114], [2.587, 6.978, 18.439], [4.036, 6.407, 14.564], [9.632, 0.231, 20.15], [9.758, 4.279, 14.093], [3.585, 4.588, 14.707], [6.66, 7.12, 16.102]]}, "structure_after_r2SCAN": {"cell_angstrom": [10.5, 10.5, 29.0], "elements": "O O O O Si O O Si O O O Si O O Si O O Si O O O O O O O O O O Si O Si O Si O O Si O Si O O O O Si O Si O O Si O O Si Si Si O O Si O O O O O Si Si O Si Si O Si Si Si O O O O O O O O O O Hf Hf Hf Hf Hf O Hf O O Hf Hf O O O O O O O O Hf O O O Hf Hf O Hf O O Hf Hf O Hf O O Hf O O O O O O Hf O O Hf Hf Hf O O Hf Hf Hf O Hf O O O O O O O O O O O Dy Dy O O Dy O O O Dy Dy O Dy O O O Ta O O O Ta", "tags": "0100001010110000100011001011011001110111011010101010100011111110001101102121212122212111221212222211221212211112222121111221121121112222111112211111111111111111111111", "positions_angstrom": [[1.927, 1.31, 7.594], [6.745, 6.624, 11.312], [3.949, 4.829, 5.823], [0.362, 1.265, 5.473], [1.901, 1.433, 5.961], [4.692, 8.739, 5.339], [6.098, 9.041, 11.946], [2.369, 4.428, 5.953], [3.444, 2.119, 10.421], [0.579, 6.617, 7.396], [1.836, 8.711, 11.478], [5.346, 10.193, 12.746], [9.398, 4.539, 7.174], [5.057, 4.369, 8.023], [8.849, 8.543, 6.018], [2.846, 0.21, 5.446], [8.64, 6.457, 9.643], [0.757, 1.27, 8.71], [10.086, 7.746, 5.297], [2.122, 8.178, 5.818], [9.193, 0.217, 14.294], [9.23, 7.037, 12.227], [7.41, 8.107, 5.386], [7.438, 3.297, 8.399], [5.656, 1.856, 9.119], [5.612, 6.641, 6.632], [5.21, 7.932, 9.538], [5.642, 7.608, 14.378], [5.364, 5.053, 6.592], [2.621, 4.505, 10.366], [4.751, 1.197, 10.274], [6.166, 9.104, 7.457], [8.04, 3.655, 6.922], [0.514, 3.903, 11.808], [0.256, 5.116, 9.504], [8.867, 8.004, 9.195], [9.86, 1.13, 7.906], [0.599, 9.49, 10.779], [8.419, 4.565, 11.563], [0.726, 2.627, 9.565], [2.357, 2.89, 5.399], [10.184, 10.134, 11.985], [8.327, 6.173, 11.248], [6.804, 4.389, 6.111], [3.814, 3.615, 11.004], [1.598, 4.3, 7.408], [5.974, 5.434, 15.516], [5.981, 8.136, 6.149], [9.096, 2.098, 12.298], [1.528, 5.65, 5.198], [9.463, 3.688, 12.424], [9.491, 1.085, 6.318], [5.937, 3.442, 9.023], [8.904, 10.156, 5.867], [3.611, 9.394, 7.645], [0.962, 7.053, 5.879], [5.927, 0.372, 14.081], [10.246, 8.525, 9.829], [7.63, 8.787, 9.91], [1.12, 0.136, 9.781], [5.343, 3.962, 10.486], [9.952, 0.897, 13.028], [6.369, 8.07, 10.681], [8.875, 8.168, 7.592], [4.966, 9.235, 8.536], [0.256, 5.11, 7.912], [5.313, 1.073, 11.803], [1.089, 4.002, 10.29], [3.306, 9.262, 6.045], [2.627, 8.607, 12.912], [4.594, 10.236, 9.724], [8.444, 2.309, 6.098], [2.902, 6.649, 23.434], [8.355, 8.342, 18.778], [2.898, 1.4, 23.437], [2.948, 0.201, 19.849], [6.4, 9.089, 23.493], [8.183, 3.033, 16.266], [4.647, 1.439, 21.483], [1.146, 3.974, 15.978], [9.901, 5.278, 21.963], [4.65, 2.693, 23.067], [1.151, 7.941, 23.064], [1.429, 7.57, 16.391], [8.149, 7.942, 23.064], [9.667, 2.818, 19.271], [1.217, 5.895, 19.198], [4.822, 10.499, 17.868], [8.149, 1.442, 21.482], [1.15, 2.691, 23.065], [0.959, 2.011, 19.241], [2.901, 9.09, 23.496], [4.768, 8.332, 19.22], [1.152, 4.163, 21.676], [1.146, 1.441, 21.481], [2.901, 3.841, 23.494], [9.899, 6.646, 23.435], [8.147, 6.692, 21.48], [3.286, 7.104, 13.054], [3.04, 9.17, 18.508], [6.398, 6.648, 23.435], [9.9, 3.837, 23.488], [3.039, 5.344, 19.954], [2.903, 10.528, 21.968], [9.938, 9.607, 18.172], [6.4, 1.4, 23.437], [6.4, 5.278, 21.964], [4.524, 4.684, 17.69], [9.828, 5.59, 19.874], [8.129, 6.382, 19.223], [4.704, 1.386, 19.283], [8.15, 9.415, 21.677], [6.4, 10.528, 21.967], [9.901, 9.086, 23.488], [6.401, 3.84, 23.491], [8.14, 1.628, 19.386], [4.648, 6.69, 21.478], [0.619, 6.579, 14.86], [1.422, 3.97, 18.53], [0.264, 6.338, 17.484], [6.395, 5.546, 19.821], [4.65, 4.163, 21.677], [4.65, 7.94, 23.065], [8.102, 0.359, 17.772], [0.628, 0.867, 17.627], [8.151, 2.693, 23.065], [6.418, 9.251, 18.254], [6.522, 3.919, 17.044], [4.65, 9.413, 21.678], [3.143, 2.231, 18.373], [2.883, 3.616, 16.944], [4.59, 6.276, 19.108], [9.902, 10.528, 21.965], [1.154, 9.414, 21.678], [2.901, 5.278, 21.964], [8.15, 4.164, 21.676], [2.592, 9.378, 16.612], [5.716, 2.46, 15.92], [6.384, 2.62, 18.754], [10.408, 9.026, 16.23], [3.658, 3.579, 12.593], [9.9, 1.396, 23.437], [1.149, 6.689, 21.48], [0.85, 1.515, 13.579], [6.465, 0.169, 19.858], [1.551, 8.992, 14.065], [9.676, 4.953, 16.009], [9.887, 8.127, 13.97], [6.905, 9.164, 16.24], [6.202, 7.176, 17.686], [7.497, 0.954, 15.677], [3.787, 9.77, 12.973], [8.008, 5.331, 17.528], [8.492, 6.906, 15.208], [1.593, 3.632, 13.938], [4.564, 2.242, 14.206], [3.344, 6.942, 15.776], [1.345, 0.318, 15.562], [2.823, 2.021, 15.419], [1.022, 8.668, 18.811], [2.752, 7.051, 18.186], [4.268, 6.194, 14.492], [9.845, 0.308, 19.843], [9.779, 4.088, 13.927], [3.616, 4.415, 14.926], [6.799, 7.252, 15.828]]}, "notes_on_the_results": {"known_limit": "Where our DFT code holds a lanthanide's 4f shell in the core, it uses pslibrary's PAW files with an added f projector. That projector was set by agreement with VASP, so a repeat in VASP isn't wholly independent. "}, "run_times": ["melt and quench of 2 cells with the learned potential PET-MAD, 64 runs (166 atoms): 2,088 to 6,981 s each on 4 vCPUs (AMD EPYC, Intel Xeon).", "r²SCAN relaxation in our DFT code, 127 runs (166 atoms): 126 to 1,321 s each on 16 vCPUs (AMD EPYC, Intel Xeon).", "HSE06 single point in our DFT code, 4 runs (166 atoms): 553 to 970 s each on 16 vCPUs (AMD EPYC, Intel Xeon)."]}